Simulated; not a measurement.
{"formula": "Ba6RhAgAu2", "space_group": "R3", "property": "relaxed structure and formation energy", "method": {"name": "r²SCAN", "program": "dft", "known_error": "On alloys and other crystals with few anions or none in our tests, it missed measured formation enthalpies by 0.05 eV per atom and volumes by 1.5% on average. Its competing phases and elements may have used any of our builds. Put on one zero, their energies agreed within 0.13 meV per atom in nine of ten, but about one magnetic run in fifty ended in another state."}, "notes": ["The values with spin–orbit coupling rest on a further run, with no atom moved. All the others leave it out.", "The hull is built from a list of measured and predicted phases of these elements, in the same method. Most of those were relaxed by a learned potential and then loosely by DFT, which in a few left the potential's cell as it was.", "In our tests the cohesive energies of 22 transition metals missed by 0.4 eV per atom on average, and a compound carries its elements' errors in proportion.", "The states at the Fermi level are averaged over about 0.1 eV.", "A label such as Ba1 counts that element's sites, in the structure's order.", "The formation energy is relative to bcc Ba, fcc Rh, fcc Ag and fcc Au.", "Our list of phases has no other structure of this formula, so none was compared."], "values": {"formation_energy_eV_per_atom": -0.424, "energy_above_hull_meV_per_atom": 39, "cohesive_energy_eV_per_atom": 3.16, "band_gap_eV": 0.0, "states_at_fermi_level_per_eV_per_atom": 0.55, "unenhanced_sommerfeld_coefficient_mJ_per_K2_per_mol_of_atoms": 1.29, "density_g_per_cm3": 5.57, "volume_Å3_per_atom": 42.62, "magnetic_order": "none", "formation_energy_with_spin_orbit_eV_per_atom": -0.416, "band_gap_with_spin_orbit_eV": 0.0, "states_at_fermi_level_with_spin_orbit_per_eV_per_atom": 0.55, "dimensions_of_bonding": 3, "is_polar": true, "nearest_neighbours_Å": {"Ba–Rh": 3.07, "Ba–Au": 3.28, "Ba–Ag": 3.41}, "neighbours": {"Ba1": "1 Rh at 3.07 Å, 2 Au at 3.28 and 3.31 Å and 1 Ag at 3.41 Å", "Ba2": "1 Rh at 3.10 Å, 2 Au at 3.30 and 3.32 Å and 1 Ag at 3.46 Å", "Rh": "6 Ba (3 at 3.07 and 3 at 3.10 Å) [octahedron]", "Ag": "6 Ba (3 at 3.41 and 3 at 3.46 Å)", "Au1": "6 Ba (3 at 3.30 and 3 at 3.31 Å) [octahedron, angles 81 to 95°]", "Au2": "6 Ba (3 at 3.28 and 3 at 3.32 Å)"}, "shortest_distances_of_other_pairs_Å": {"Ag–Au": 3.74}, "lowest_mixture_of_other_formulas": [{"formula": "Ba5RhAu2", "space_group": "Pbam", "share_of_atoms": 0.8, "formation_energy_eV_per_atom": -0.512, "structure_is_by_analogy": true}, {"formula": "BaAg", "space_group": "Pnma", "share_of_atoms": 0.2, "formation_energy_eV_per_atom": -0.267, "structure_is_from": "the Materials Project"}], "energy_above_that_mixture_meV_per_atom": 39}, "structure": {"cell": {"a": 8.056, "c": 22.748}, "sites": [["Ba", "9b", 0.0005, 0.3139, 0], ["Ba", "9b", 0.0263, 0.67, 0.8243], ["Rh", "3a", 0, 0, 0.0765], ["Ag", "3a", 0, 0, 0.5794], ["Au", "3a", 0, 0, 0.2531], ["Au", "3a", 0, 0, 0.744]], "relaxed_in": "r²SCAN", "before_relaxation": {"source": "a calculated one from the Alexandria database", "space_group": "R3", "cell": {"a": 8.129, "c": 22.91}, "sites": [["Ba", "9b", 0.0011, 0.3157, 0], ["Ba", "9b", 0.0243, 0.6702, 0.8248], ["Rh", "3a", 0, 0, 0.0775], ["Ag", "3a", 0, 0, 0.5793], ["Au", "3a", 0, 0, 0.2527], ["Au", "3a", 0, 0, 0.7444]]}}, "notes_on_the_results": {"notes": ["DFT reaches this structure both by itself and after a learned potential has taken the relaxation's first steps. No distortion of lower symmetry was looked for, except any that an order of spins or orbitals brings, so the crystal may be unstable against one.", "No lower state came from starting with parallel spins."]}, "run_times": {"relaxation_and_ground_state": ["The learned potential PET-MAD, first guess at the structure, which DFT may not use (10 atoms): 12 s on 4 vCPUs (AMD EPYC).", "r²SCAN single point, 3 runs (10 atoms): from 19 s (98 k-points, light settings) to 39 s (25 k-points, spin-polarised) on 4 vCPUs (AMD EPYC), summing to 96 s.", "r²SCAN single point, 2 runs (10 atoms, 98 k-points, spin-polarised, light settings): 15 to 18 s each on 16 vCPUs (AMD EPYC).", "r²SCAN relaxation, 3 runs (10 atoms): from 11 s (50 k-points, 4 steps) to 23 s (100 k-points, 7 steps) on 16 vCPUs (AMD EPYC), summing to 52 s.", "r²SCAN single point with band energies (10 atoms, 100 k-points, bands at 90 k-points): 19 s on 16 vCPUs (AMD EPYC).", "r²SCAN single point with density of states (10 atoms, 4×4×4 k-mesh, 8×8×8 k-mesh for the density of states): 18 s on 16 vCPUs (AMD EPYC).", "r²SCAN+SOC single point with density of states (10 atoms, 4×4×4 k-mesh, 8×8×8 k-mesh for the density of states): 66 s on 16 vCPUs (AMD EPYC).", "Together these used 57 vCPU-minutes."]}}